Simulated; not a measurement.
{"formula": "PtAgAu2", "space_group": "P4/mmm", "property": "orbital make-up of the electronic states", "method": {"name": "r²SCAN, with Löwdin's projections of the states", "program": "our DFT code", "known_error": "In our tests on 61 crystals, our DFT code and VASP agreed within 0.05 eV on a centre and 1 point on a share nine times in ten, but another choice of orbitals often changes a share by 10 to 60% of itself, and typically moves a centre by 0.1 eV, or by 0.3 for an early metal's d and 0.7 for a metal's p."}, "notes": ["Our DFT code projects the states on free atoms' orbitals, made orthogonal by Löwdin's method, and our own script averages over energy, so counts and shares are approximate.", "A shell's centre is the mean energy of the middle 80% of its filled states, over all its element's atoms, and its marks are the means around their 10% and 90% points. Its count includes its share of the bonds, so a formally empty shell has one too.", "Energies are from the Fermi level, and states are counted down to −12 eV. A shell may have gaps between its marks, so its centre is a mean and needn't be a level. Weight in a distant band can pull a mark far out, and the centre too.", "Densities of states are of both spins, and are converged to about 5%, except beside narrow peaks and in dips. Those at the Fermi level are averaged over about 0.1 eV, so beside a steep edge they take in its tail.", "These states are calculated without spin–orbit coupling, which would split Au 5d and Pt 5d."], "caution": "Some of these results are doubtful; see the notes after them.", "structure": {"cell": {"a": 4.132, "c": 3.936}, "sites": [["Pt", "1a", 0, 0, 0], ["Ag", "1c", 0.5, 0.5, 0], ["Au", "2e", 0, 0.5, 0.5]], "relaxed_in": "r²SCAN", "starting_structure": "a calculated one from the Alexandria database"}, "values": {"filled_shells": {"Pt 5d": {"electrons_per_atom": 9.3, "centre_eV": -2.23, "lower_mark_eV": -5.2, "upper_mark_eV": -0.8}, "Ag 4d": {"electrons_per_atom": 9.8, "centre_eV": -4.32, "lower_mark_eV": -6.0, "upper_mark_eV": -2.3}, "Au 5d": {"electrons_per_atom": 9.7, "centre_eV": -4.09, "lower_mark_eV": -6.0, "upper_mark_eV": -1.7}}, "states_at_the_fermi_level_per_eV_per_atom": 0.36, "mean_states_per_eV_per_atom_in_ranges_from_the_fermi_level": {"−1.5 to 0 eV": 1.05, "−0.3 to 0 eV": 0.42, "0 to 0.3 eV": 0.33, "0 to 1.5 eV": 0.23}, "shares_at_the_fermi_level_percent": {"Pt 5d": 32, "Au 5d": 22, "Ag 4d": 4, "the rest": 42}, "states_at_the_fermi_level_per_eV_per_atom_of_its_element": {"Pt 5d": 0.46, "Ag 4d": 0.056, "Au 5d": 0.16}}, "ground_state": {"method": "r²SCAN", "program": "our DFT code", "energy_above_hull_meV_per_atom": 25, "magnetic_order": "none"}, "notes_on_the_results": {"notes": ["Within 1.5 eV of the Fermi level the density of states, per eV and atom and averaged over about 0.1 eV, is highest (2.06) at the lower end of that range. Within 1.5 eV of the Fermi level it is lowest (0.18) at +1.00 eV.", "The rest of the states lies in shells that aren't named, such as most elements' outer s, or in no orbital, as between the atoms. At the Fermi level it is so large that the named shells are a poor description. Most metals' empty p shells aren't projected on, so their neighbours' counts and shares take in part of that weight."]}, "run_times": {"this_property": ["Our DFT code, r²SCAN single point with density of states (4 atoms, 9×9×9 k-mesh, 4,352-point k-mesh for the density of states): 41 s on 4 vCPUs (Intel Xeon)."]}}